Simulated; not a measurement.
{"material": "amorphous SiO₂/largely crystalline HfO₂ with an oxide layer of 75% Mo and 25% Ba", "family": "dipole layers between amorphous silica and largely crystalline hafnia", "design": {"dopant": "Mo", "codopant": "Ba", "share": 25}, "added_cations_1e14_per_cm2": {"Ba": 1.81, "Mo": 5.44}, "method": "Learned potentials made this structure. NEP89 quenched the two films, and PET-MAD relaxed them, and then, with every mass set to 25 u, melted the middle of the stack at 5000 K, held it at 3200 K for 4.5 ps, cooled it to 1400 K in 9 ps and then to 100 K, and relaxed it. r²SCAN at 500 eV (PAW, Γ point, dipole correction) then relaxed it for up to 12 steps, towards 0.12 eV/Å. Atoms tagged 0 stayed where the potentials put them, and those tagged 2 moved as one body. The undoped stacks' and crystalline oxides' values were calculated beforehand in the DFT code, with the same PAW files. A threshold shift is the vacuum step of a blank, which is the same stack with a layer of HfO₂, less this stack's.", "check_against_measurements": "This method missed its check: for six elements, differences between mean shifts were 0.32 V off, where 0.25 was allowed and predicting no change gives 0.44. That supports a large change's direction, and not its size. The other quantities are unchecked. No measured shift was compared for Ba. No measured shift was compared for Mo.", "limits": "There is no silicon channel, gate metal or fixed charge, and the layer was put at the interface by hand. The potentials have no explicit long-range electrostatics. PET-MAD's energies favour large dipoles more than r²SCAN's do, so it probably exaggerates differences between layers. The slab's free faces can set its gap. The melt's height is fixed by an assumed volume for each oxide, which the added thickness mostly repeats.", "note": "This is one small glass. Its step scatters from glass to glass by 0.6 to 1.2 V, depending on the layer, so only the mean of many is a prediction. A state's shares are as the DFT code divides it among the atoms, and another division would give other shares.", "zero_of_the_shifts": "The blank only adds HfO₂ to HfO₂, which should shift nothing, yet its vacuum step lies 0.26 ± 0.05 V from that of the stack with no layer, for an unknown cause. So the zero of these shifts is unsure by about that much, and those from the blank were mostly more negative than the measured ones.", "threshold_shift_of_all_cells_V": {"mean": -0.727, "standard_error": 0.089, "cells": 125, "mean_from_the_stack_with_no_layer": -0.458}, "r2SCAN": {"vacuum_step_hafnia_less_silica_eV": 1.228, "slab_gap_eV": 2.29, "highest_filled_state_shares": {"O": 0.95, "Si": 0.0, "Hf": 0.04, "Mo": 0.0, "Ba": 0.0}, "lowest_empty_state_shares": {"O": 0.37, "Si": 0.0, "Hf": 0.03, "Mo": 0.59, "Ba": 0.0}, "threshold_shift_V": -2.772, "largest_force_left_eV_per_angstrom": 0.083, "dopants": {"Ba": {"effective_coordination_number": 7.39, "oxygen_bond_angstrom": 2.754, "share_of_its_oxygens_on_Si": 0.53, "share_of_its_oxygens_on_Hf": 0.37}, "Mo": {"effective_coordination_number": 4.5, "oxygen_bond_angstrom": 1.83, "share_of_its_oxygens_on_Si": 0.07, "share_of_its_oxygens_on_Hf": 0.72}}, "Si_O_Si_bridges": 45, "oxygens_on_one_Si": 7, "O_O_bonds": 0}, "structure_from_the_learned_potentials": {"cell_angstrom": [10.5, 10.5, 31.0], "elements": "O Si Si Si O O O Si O O O O O O O Si O O Si Si O O Si O O Si O O Si O Si O Si O Si O O O Si O O O O O Si Si O O O Si O O O O Si O O Si O O O O O Si O Si O Si Si Si O O O O O Hf O Hf O O Hf Hf Hf Hf Hf O O O Hf O O O O Hf O Hf O O O O O O O O O O O O O Hf O Hf Hf O Hf Hf O O O O Hf Hf O O O Hf O O Hf O Hf Hf Hf O O O Hf O O O O Hf O O O O Mo O Ba O O O O O O Ba Mo O Mo O O O O Mo Mo O O O O O Mo O", "tags": "1110101001101010110001001000111010000111111011110110101010000101001110101111211111112121212222212212122212221221222111112111222111222211221221211111111111111111111111111111", "positions_angstrom": [[2.394, 9.854, 11.819], [6.038, 8.701, 10.579], [2.861, 4.521, 18.105], [6.634, 8.382, 7.699], [6.212, 4.86, 16.162], [3.826, 2.789, 9.014], [6.036, 6.902, 14.633], [9.465, 2.589, 8.467], [0.504, 2.255, 8.003], [8.477, 7.402, 10.449], [0.22, 6.393, 11.163], [0.215, 10.23, 7.961], [4.876, 9.755, 11.039], [9.564, 5.928, 6.28], [4.388, 4.993, 10.423], [0.152, 10.073, 6.325], [0.758, 8.176, 12.868], [7.836, 0.17, 17.531], [8.408, 1.641, 6.03], [4.251, 2.934, 7.475], [5.741, 6.997, 7.701], [4.139, 0.877, 13.224], [5.97, 5.375, 7.622], [7.142, 5.053, 6.558], [6.884, 5.668, 11.597], [5.689, 0.572, 6.292], [8.088, 7.968, 7.156], [10.138, 7.206, 8.59], [1.435, 3.816, 12.444], [3.818, 6.0, 13.013], [5.865, 5.638, 10.351], [8.391, 1.663, 7.665], [3.7, 3.515, 10.481], [6.766, 9.087, 9.142], [2.854, 0.858, 6.338], [1.548, 0.157, 5.666], [4.211, 0.313, 5.622], [1.252, 1.128, 10.176], [10.05, 7.447, 10.153], [1.887, 0.324, 15.31], [5.359, 7.22, 10.234], [10.319, 0.247, 12.048], [3.785, 4.185, 16.8], [4.683, 4.481, 7.175], [0.81, 9.461, 11.874], [3.921, 10.048, 12.367], [8.904, 6.705, 12.977], [9.348, 2.114, 10.042], [3.076, 2.492, 6.413], [5.146, 3.658, 16.055], [0.962, 5.215, 13.094], [6.43, 4.784, 9.058], [0.418, 8.823, 10.409], [9.149, 4.119, 8.071], [7.799, 7.008, 11.879], [2.651, 0.53, 7.948], [4.456, 2.795, 11.704], [9.586, 7.378, 7.057], [9.504, 0.503, 5.632], [8.792, 3.213, 5.632], [6.974, 1.133, 5.442], [2.2, 3.982, 10.96], [6.045, 9.573, 6.787], [4.007, 2.507, 13.28], [5.433, 1.809, 7.329], [8.686, 4.574, 6.577], [0.192, 2.833, 12.117], [10.474, 1.6, 11.114], [0.062, 6.634, 13.072], [1.196, 0.878, 8.582], [4.816, 3.217, 14.465], [10.424, 8.464, 6.159], [8.392, 2.619, 21.884], [5.925, 2.719, 19.788], [1.549, 4.976, 21.302], [6.579, 6.689, 16.824], [10.175, 1.167, 23.743], [3.286, 3.826, 21.403], [4.903, 7.78, 21.85], [8.482, 5.08, 21.593], [10.239, 3.596, 18.087], [10.079, 3.74, 21.4], [8.37, 6.482, 20.117], [6.788, 9.259, 21.45], [6.675, 4.946, 25.132], [3.124, 7.517, 19.971], [4.926, 8.898, 25.496], [4.972, 2.438, 21.945], [4.927, 7.53, 24.026], [10.388, 10.131, 19.88], [3.171, 3.695, 23.546], [6.675, 6.414, 23.737], [10.178, 3.695, 23.549], [10.175, 4.944, 25.135], [3.173, 1.166, 23.741], [6.878, 1.825, 18.249], [4.922, 3.649, 25.496], [1.428, 8.894, 25.498], [3.734, 4.751, 19.508], [10.174, 6.414, 23.742], [4.865, 10.249, 21.672], [1.427, 3.648, 25.508], [1.424, 0.837, 25.558], [8.425, 0.841, 25.557], [10.15, 7.676, 20.052], [8.421, 6.092, 25.555], [6.682, 3.693, 23.549], [4.926, 0.839, 25.55], [4.926, 5.023, 21.683], [4.926, 2.28, 24.025], [6.682, 8.943, 23.543], [1.404, 1.129, 20.238], [1.424, 7.529, 24.023], [1.424, 6.091, 25.556], [8.426, 7.531, 24.024], [1.305, 6.446, 19.986], [6.714, 5.273, 19.86], [3.083, 10.284, 19.993], [3.249, 2.191, 20.167], [1.358, 7.76, 21.855], [10.175, 10.191, 25.129], [3.118, 8.918, 21.476], [1.394, 2.478, 21.893], [10.075, 5.096, 19.599], [3.177, 6.415, 23.741], [6.677, 10.195, 25.128], [10.177, 8.944, 23.542], [8.719, 10.155, 21.752], [6.705, 3.844, 21.4], [8.48, 7.776, 21.861], [1.424, 2.282, 24.032], [8.427, 2.284, 24.03], [3.174, 10.191, 25.128], [8.43, 3.649, 25.507], [1.34, 0.434, 18.014], [0.405, 7.836, 17.346], [3.174, 4.944, 25.133], [6.679, 1.166, 23.738], [5.122, 6.85, 18.1], [4.927, 6.091, 25.558], [8.428, 8.898, 25.499], [5.051, 6.453, 20.113], [3.174, 8.943, 23.541], [10.065, 5.124, 16.722], [2.464, 3.01, 13.388], [1.268, 10.246, 21.811], [4.372, 7.165, 14.196], [3.392, 7.163, 15.602], [2.729, 6.948, 10.905], [6.707, 0.436, 20.263], [8.313, 6.656, 17.898], [6.161, 8.81, 16.513], [7.307, 0.052, 14.708], [6.856, 8.355, 11.962], [1.77, 3.339, 18.245], [3.493, 9.002, 17.612], [0.599, 0.623, 16.41], [10.486, 2.29, 16.38], [7.724, 9.649, 16.064], [9.76, 9.979, 15.949], [4.94, 0.636, 18.56], [1.97, 5.888, 18.147], [0.102, 6.813, 14.76], [4.821, 1.037, 20.293], [9.853, 6.866, 16.434], [8.314, 7.789, 15.713], [4.176, 8.801, 13.351], [6.73, 7.866, 20.026], [10.374, 2.441, 19.837], [8.332, 3.072, 18.151], [10.161, 9.182, 21.358], [5.775, 2.345, 16.721]]}, "structure_after_r2SCAN": {"cell_angstrom": [10.5, 10.5, 31.0], "elements": "O Si Si Si O O O Si O O O O O O O Si O O Si Si O O Si O O Si O O Si O Si O Si O Si O O O Si O O O O O Si Si O O O Si O O O O Si O O Si O O O O O Si O Si O Si Si Si O O O O O Hf O Hf O O Hf Hf Hf Hf Hf O O O Hf O O O O Hf O Hf O O O O O O O O O O O O O Hf O Hf Hf O Hf Hf O O O O Hf Hf O O O Hf O O Hf O Hf Hf Hf O O O Hf O O O O Hf O O O O Mo O Ba O O O O O O Ba Mo O Mo O O O O Mo Mo O O O O O Mo O", "tags": "1110101001101010110001001000111010000111111011110110101010000101001110101111211111112121212222212212122212221221222111112111222111222211221221211111111111111111111111111111", "positions_angstrom": [[2.284, 9.586, 11.716], [6.006, 8.63, 10.556], [2.935, 3.888, 17.958], [6.634, 8.382, 7.699], [6.397, 4.287, 15.988], [3.826, 2.789, 9.014], [5.898, 6.418, 14.557], [9.465, 2.589, 8.467], [0.504, 2.255, 8.003], [8.334, 7.081, 10.346], [0.154, 6.283, 11.106], [0.215, 10.23, 7.961], [4.8, 9.635, 10.983], [9.564, 5.928, 6.28], [4.339, 4.924, 10.369], [0.152, 10.073, 6.325], [0.631, 8.042, 12.912], [7.835, -0.466, 17.392], [8.408, 1.641, 6.03], [4.251, 2.934, 7.475], [5.741, 6.997, 7.701], [3.969, 0.648, 13.113], [5.97, 5.375, 7.622], [7.142, 5.053, 6.558], [6.73, 5.563, 11.663], [5.689, 0.572, 6.292], [8.088, 7.968, 7.156], [10.138, 7.206, 8.59], [1.431, 3.713, 12.418], [3.761, 5.712, 12.827], [5.801, 5.58, 10.357], [8.391, 1.663, 7.665], [3.678, 3.446, 10.486], [6.766, 9.087, 9.142], [2.854, 0.858, 6.338], [1.548, 0.157, 5.666], [4.211, 0.313, 5.622], [1.236, 1.069, 10.178], [9.91, 7.324, 10.156], [1.767, -0.358, 15.009], [5.323, 7.158, 10.202], [10.311, 0.21, 12.097], [3.916, 3.728, 16.66], [4.683, 4.481, 7.175], [0.672, 9.329, 11.928], [3.801, 9.795, 12.304], [8.847, 6.57, 12.917], [9.353, 2.065, 10.024], [3.076, 2.492, 6.413], [5.247, 3.165, 15.925], [0.99, 5.135, 12.995], [6.43, 4.784, 9.058], [0.081, 8.773, 10.504], [9.149, 4.119, 8.071], [7.718, 6.86, 11.852], [2.651, 0.53, 7.948], [4.434, 2.649, 11.647], [9.586, 7.378, 7.057], [9.504, 0.503, 5.632], [8.792, 3.213, 5.632], [6.974, 1.133, 5.442], [2.168, 3.869, 10.923], [6.045, 9.573, 6.787], [3.96, 2.273, 13.19], [5.433, 1.809, 7.329], [8.686, 4.574, 6.577], [0.156, 2.775, 12.108], [10.454, 1.528, 11.127], [-0.004, 6.485, 13.1], [1.196, 0.878, 8.582], [4.882, 2.854, 14.332], [10.424, 8.464, 6.159], [8.5, 1.694, 21.75], [6.001, 1.891, 19.702], [1.623, 4.036, 21.222], [6.614, 6.074, 16.767], [10.27, 0.198, 23.645], [3.376, 2.907, 21.293], [5.017, 6.863, 21.767], [8.591, 4.168, 21.497], [10.321, 2.845, 17.959], [10.174, 2.821, 21.3], [8.464, 5.607, 20.059], [6.848, 8.364, 21.381], [6.77, 3.977, 25.033], [3.219, 6.672, 19.938], [5.021, 7.929, 25.398], [5.038, 1.486, 21.825], [5.021, 6.561, 23.927], [10.448, 9.289, 19.827], [3.266, 2.726, 23.447], [6.77, 5.445, 23.639], [10.273, 2.726, 23.45], [10.269, 3.975, 25.036], [3.268, 0.197, 23.642], [6.87, 1.191, 18.059], [5.017, 2.68, 25.398], [1.522, 7.926, 25.399], [3.756, 3.957, 19.409], [10.269, 5.445, 23.643], [4.919, 9.341, 21.585], [1.522, 2.679, 25.41], [1.519, -0.132, 25.46], [8.52, -0.128, 25.459], [10.246, 6.816, 19.987], [8.516, 5.124, 25.457], [6.777, 2.724, 23.45], [5.021, -0.13, 25.452], [5.01, 4.093, 21.583], [5.02, 1.311, 23.926], [6.777, 7.974, 23.444], [1.481, 0.224, 20.158], [1.519, 6.56, 23.924], [1.519, 5.122, 25.457], [8.52, 6.562, 23.925], [1.401, 5.577, 19.977], [6.805, 4.419, 19.796], [3.185, 9.443, 19.907], [3.308, 1.34, 20.001], [1.45, 6.819, 21.774], [10.27, 9.222, 25.03], [3.194, 8.051, 21.41], [1.452, 1.514, 21.79], [10.173, 4.28, 19.495], [3.272, 5.446, 23.643], [6.772, 9.226, 25.029], [10.272, 7.975, 23.443], [8.781, 9.242, 21.71], [6.812, 2.941, 21.314], [8.576, 6.865, 21.768], [1.519, 1.313, 23.934], [8.522, 1.315, 23.932], [3.269, 9.222, 25.029], [8.525, 2.68, 25.408], [1.409, -0.392, 17.812], [0.41, 7.157, 17.384], [3.269, 3.974, 25.034], [6.773, 0.196, 23.639], [5.167, 6.067, 18.039], [5.022, 5.122, 25.46], [8.523, 7.929, 25.4], [5.135, 5.579, 20.06], [3.269, 7.974, 23.442], [10.206, 4.478, 16.606], [2.456, 2.874, 13.334], [1.378, 9.297, 21.728], [4.288, 6.826, 14.065], [3.22, 6.734, 15.39], [2.611, 6.827, 10.855], [6.742, -0.431, 20.229], [8.377, 5.927, 17.829], [6.125, 8.166, 16.482], [7.274, -0.679, 14.576], [6.878, 8.277, 11.897], [1.857, 2.7, 17.918], [3.434, 8.108, 17.649], [0.594, -0.14, 16.249], [10.449, 1.509, 16.274], [7.696, 8.968, 15.968], [9.736, 9.217, 15.848], [5.041, -0.153, 18.434], [2.086, 5.271, 18.063], [0.035, 6.447, 14.754], [4.907, 0.143, 20.192], [9.858, 6.209, 16.464], [8.257, 7.109, 15.694], [4.117, 8.495, 13.204], [6.824, 7.008, 19.93], [10.564, 1.641, 19.645], [8.386, 2.369, 18.05], [10.223, 8.285, 21.295], [5.789, 1.8, 16.555]]}, "run_times": ["melt and quench of 2 cells with the learned potential PET-MAD, 64 runs (172 atoms): 2,215 to 5,011 s each on 4 vCPUs (AMD EPYC, Intel Xeon).", "r²SCAN relaxation, 128 runs (172 atoms): 112 to 2,247 s each on 16 vCPUs (AMD EPYC, Intel Xeon).", "HSE06 single point, 4 runs (172 atoms): 556 to 752 s each on 16 vCPUs (AMD EPYC, Intel Xeon)."]}